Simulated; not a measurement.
{"formula": "HfRhIrAl", "space_group": "F-43m", "property": "plasma frequency and Fermi velocity", "method": {"name": "r²SCAN", "program": "The DFT code and BoltzTraP2 26.3.1", "known_error": "In our tests on 28 metals, its plasma frequencies missed the measured ones by 13% in the median and were mostly too high, most of all in the magnets Fe and FeSn, at 1.7 and 2.6 times the measured."}, "notes": ["BoltzTraP2 interpolated the bands from 120 irreducible k-points. The sums over the Fermi surface are at 300 K, without spin–orbit coupling. The plasma frequency is Drude's, unscreened. All electrons are taken to have one mean free path λ, which isn't calculated. Correlations that make electrons heavier are left out.", "These are the figures of the magnetic order that is given, and can change much with that order."], "caution": "The crystal's structure or ground state is in some doubt; see the notes after the results.", "values": {"plasma_frequency_eV": 4.58, "rms_fermi_velocity_1e5_m_per_s": 4.34, "resistivity_times_mean_free_path_1e-16_ohm_m2": 11.3, "spin_polarisation_of_current_percent": 20}, "structure": {"cell": {"a": 6.282}, "sites": [["Hf", "4a", 0, 0, 0], ["Rh", "4c", 0.25, 0.25, 0.25], ["Ir", "4d", 0.75, 0.75, 0.75], ["Al", "4b", 0.5, 0.5, 0.5]], "relaxed_in": "r²SCAN", "starting_structure": "a calculated one from the Alexandria database"}, "ground_state": {"method": "r²SCAN", "program": "dft", "energy_above_hull_meV_per_atom": 49, "magnetic_order": "ferromagnetic", "kind_of_order_is_decided_in_this_method": false}, "notes_on_the_results": {"notes": ["The mean plasma frequency is 3.55 eV for the majority spin and 2.90 eV for the minority spin, which add in squares. In these sums the two spins have 0.24 and 0.42 states per eV and atom, with root-mean-square velocities of 5.58 and 3.44 × 10⁵ m/s. With one relaxation time, the current's spin polarisation is 20%, in favour of the majority spin.", "The remaining notes are on the crystal's structure and ground state.", "The magnetic order is undecided, since the lowest states are too close to rank with confidence. DFT often gives a metal weak moments that the real one lacks, so this one's may not be real."]}, "run_times": {"this_property": ["r²SCAN single point with band energies, 2 runs (4 atoms, 3,456 k-points, spin-polarised): 24 s (bands at 56 k-points) and 27 s (bands at 120 k-points) on 4 vCPUs (Intel Xeon).", "r²SCAN single point with band energies (4 atoms, 3,456 k-points, bands at 320 k-points, spin-polarised): 14 s on 16 vCPUs (Intel Xeon).", "BoltzTraP2, band interpolation and Boltzmann transport, 2 runs (4 atoms, 8 bands): 8 s (120 irreducible k-points) and 11 s (56 irreducible k-points) on 4 vCPUs (AMD EPYC).", "Together these used 8.4 vCPU-minutes."]}}